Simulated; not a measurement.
{"formula": "PbTiO3", "space_group": "P4mm", "property": "a dopant's or impurity's charge states, levels and formation energy", "of": {"defect": "Sb on Ti's site"}, "series": ["Guests on Ti's site in PbTiO3 (P4mm)", "Sb on Ti's site in different crystals"], "results": {"r²SCAN": {"method": {"name": "r²SCAN supercell at one k-point, searched from several starting structures in PBEsol, corrected for its size, and set against HSE06's band edges, with the energies of the states that are stable or nearly so from a larger supercell of 115 atoms", "program": "VASP 6.6.1 for the supercells and the alignment of the band edges, and our DFT code for the host's permittivities, gap in HSE06 and competing phases, with our own scripts for the search, the relaxations and the size correction", "known_error": "As it's run here, 16 levels of single donors were 0.12 eV from measured ones on average, or 39% of their mean depth. It gave no value for 4 more, which may be the harder ones. The tests of the method as it's run here weren't blind: the calculation, and our rules for which values count, were refined after results on those cases had been seen, though nothing was fitted to them. With earlier builds and no larger supercell, a blind test missed our pass mark on 20 donors, whose depths were 0.15 eV from measured ones on average (75% of the mean depth). Formation energies were checked only for 8 interstitial 3d metals in Si, and were 0.43 eV (16%) from measured ones on average, and mostly too low.", "formation_energies": "They are VASP's, all raised by 0.22 eV, which is our DFT code's difference from it on single points at a charge of +1, each with its own elements. That is because VASP's PAW files here are lighter."}, "values": {"host_band_gap_in_HSE06_eV": 3.06, "stable_charges": [1, -1], "transition_levels": [{"charges": "+1/-1", "above_valence_band_eV": 2.33, "below_conduction_band_eV": 0.72}], "formation_energy_with_fermi_level_at_valence_band_top_eV": {"+1": -0.93, "0": 1.66, "-1": 3.74}, "formation_energy_with_fermi_level_in_mid_gap_eV": 0.6, "growth_for_these_energies": {"favours_the_defect": "most", "chemical_potentials_from_elements_at_0_K_eV": {"Sb": 0.0, "Ti": -5.38}, "in_equilibrium_with": ["elemental Sb", "solid Pb₃Sb₂ from Alexandria", "solid Pb₄Ti₂Sb₂O₁₃ from the Materials Project"]}, "capture_of_a_carrier": {"charge_before": -1, "captures": "hole", "zero_phonon_line_eV": 2.08, "relaxation_energy_eV": 0.95, "mean_phonon_energy_meV": 69, "huang_rhys_factor": 13.9, "classical_barrier_to_nonradiative_capture_eV": 0.34, "emission_peak_if_radiative_eV": 1.13, "emission_width_at_300_K_eV": 0.65}}, "bader_charges": {"method": "Bader's partition of r²SCAN's density in our DFT code, on VASP's structures and spins, in units of e. They are usually much smaller than formal charges.", "by_the_cell's_charge": {"+1": {"guest": 3.08, "atom_that_it_replaces": 2.28, "nearest_neighbours": [{"element": "O", "count": 6, "mean_charge": -1.28, "in_the_perfect_crystal": -1.24}]}, "−1": {"guest": 2.07, "atom_that_it_replaces": 2.28, "nearest_neighbours": [{"element": "O", "count": 5, "mean_charge": -1.28, "in_the_perfect_crystal": -1.25}]}}}, "second_code": {"method": "Our DFT code repeated the stable states in r²SCAN as single points on VASP's structures and spins, with its own PAW files and its own energies of the elements. It then searched each for a lower electronic state, with the spin free and the atoms held. The structures, the band edges, any change in a larger supercell and any hydrogen-like estimate are taken from the first calculation, so those aren't checked.", "levels_above_valence_band": {"(+1/−1)": {"VASP_eV": 2.33, "dft_eV": 2.33, "difference_as_percent_of_the_gap": 0.1}}, "formation_energy_from_the_elements_in_mid_gap": {"VASP_eV": 5.76, "dft_eV": 5.98, "difference_as_percent": 3.8}, "search_by_charge": {"+1": "It found no state more than 0.05 eV lower.", "−1": "It found no state more than 0.05 eV lower."}}}, "HSE06": {"method": {"name": "HSE06 supercell at one k-point, with the atoms relaxed from where r²SCAN left them after a search in PBEsol, and corrected for its size, with r²SCAN's changes of energy in a larger supercell of 115 atoms", "program": "Our DFT code, after the semilocal runs in VASP 6.6.1, with our own scripts for the search, the relaxations and the size correction", "known_error": "As it's run here, 19 levels of single donors were 0.10 eV from measured ones on average, or 32% of their mean depth. It gave no value for 1 more, which may be the harder ones. The tests of the method as it's run here weren't blind: the calculation, and our rules for which values count, were refined after results on those cases had been seen, though nothing was fitted to them. With an earlier build of VASP, no larger supercell and the atoms held, a blind test missed our pass mark on 20 donors, whose depths were 0.13 eV from measured ones on average (59% of the mean depth)."}, "values": {"host_band_gap_eV": 3.12, "stable_charges": [1, -1], "transition_levels": [{"charges": "+1/-1", "above_valence_band_eV": 2.37, "below_conduction_band_eV": 0.74}]}, "second_code": {"method": "For a random sample, VASP repeated this study in HSE06 with its own PAW files, from the same structures of r²SCAN's, which it relaxed. It shares the host's gap, the step from the supercell's k-point to the valence-band top, the permittivity and r²SCAN's changes in a larger supercell. It tried only the spins that r²SCAN had, and made no search for a lower state.", "levels_above_valence_band": {"(+1/−1)": {"dft_eV": 2.37, "VASP_eV": 2.4, "difference_as_percent_of_the_gap": 0.8}}, "formation_energy_from_the_elements_in_mid_gap": {"dft_eV": 6.08, "VASP_eV": 5.85, "difference_as_percent": -3.8}}}, "DD-RSH-CAM": {"method": {"name": "DD-RSH-CAM supercell at one k-point, with the atoms relaxed from where r²SCAN left them after a search in PBEsol, and corrected for its size, with r²SCAN's changes of energy in a larger supercell of 115 atoms", "program": "Our DFT code, after the semilocal runs in VASP 6.6.1, with our own scripts for the search, the relaxations and the size correction", "known_error": "As it's run here, 20 levels of single donors were 0.15 eV from measured ones on average, or 50% of their mean depth, and mostly too deep. The tests of the method as it's run here weren't blind: the calculation, and our rules for which values count, were refined after results on those cases had been seen, though nothing was fitted to them. With an earlier build of VASP, no larger supercell and the atoms held, a blind test missed our pass mark on 17 donors, whose depths were 0.19 eV from measured ones on average (79% of the mean depth)."}, "values": {"host_band_gap_eV": 3.86, "stable_charges": [1, -1], "transition_levels": [{"charges": "+1/-1", "above_valence_band_eV": 2.63, "below_conduction_band_eV": 1.23}]}, "second_code": {"method": "For a random sample, VASP repeated this study in DD-RSH-CAM with its own PAW files, from the same structures of r²SCAN's, which it relaxed. It shares the host's gap, the step from the supercell's k-point to the valence-band top, the permittivity and r²SCAN's changes in a larger supercell. It tried only the spins that r²SCAN had, and made no search for a lower state.", "levels_above_valence_band": {"(+1/−1)": {"dft_eV": 2.63, "VASP_eV": 2.73, "difference_as_percent_of_the_gap": 2.5}}}}}, "agreement": "The functionals r²SCAN, HSE06 and DD-RSH-CAM agree that this defect can turn positive (a donor level) or negative (an acceptor level), and that it is stable at a charge of +1 and −1. A level counts here however deep it is, and needn't dope the crystal. The one level that can be compared is (+1/−1): r²SCAN, HSE06 and DD-RSH-CAM put it 76%, 76% and 68% of the way up their gaps, and differ by 8% of the gap. These results aren't independent: the hybrids start from r²SCAN's structures and spins, or from each other's, and try no other charge, and r²SCAN takes HSE06's band edges.", "formation_energy_from_the_elements_in_mid_gap": {"about": "The guest comes from its element at 0 K, and any atom that it replaces returns to its own, so no compound limits their chemical potentials. The Fermi level is in the middle of HSE06's gap, and each method has its own lowest charge there. The elements have r²SCAN's structures and magnetic orders in each method, but for weak moments and moves worth under 0.05 eV, and any change that r²SCAN found in a larger supercell is added in each. Unless it's noted otherwise, the r²SCAN and rev-vdW-DF2 values are VASP's, shifted by our DFT code's difference from it on single points in r²SCAN. The HSE06 value comes from the same code and supercells as its levels, with no dispersion forces. The rev-vdW-DF2 value comes from single points in VASP on r²SCAN's structures and spins, at each charge within 0.5 eV of the lowest in r²SCAN. HSE06's and rev-vdW-DF2's formation energies haven't been checked against measurements. HSE06's value rests on elemental Ti, and a hybrid is poorly suited to a metal with partly filled d bands. The shift of VASP's values is 0.22 eV upwards.", "r²SCAN": {"program": "VASP, shifted towards our DFT code", "charge": 1, "energy_eV": 5.98}, "HSE06": {"program": "our DFT code", "charge": 1, "energy_eV": 6.08, "by_charge_with_fermi_level_at_valence_band_top_eV": {"+1": 4.52, "−1": 9.27}}, "rev-vdW-DF2": {"program": "VASP, shifted towards our DFT code", "charge": 1, "energy_eV": 6.04}, "agreement": {"on_the_sign": "they agree", "spread_eV": 0.1, "spread_as_percent_of_the_mean_size": 2}}, "explaining_quantities": {"about": "These are for the first supercell, and the charges that came out stable, except those whose energy is only an estimate. Each functional relaxes from the last one's structure, and stops once it's predicted to gain under 8 meV more (16 in r²SCAN, after its first step), so distances may be a few hundredths of an Å off its own minimum, or still the last one's. One k-point can split bonds that should be equal, by as much as 6% for a soft centre in a narrow gap, and so a splitting of that size doesn't show a real distortion. A guest's move off its site may be false too. Orbitals are Kohn–Sham ones at the supercell's one k-point, which misses the band edges, and count from that functional's own valence-band top with no correction for the cell's charge, so they aren't transition levels. The nearest atoms needn't all be bonded.", "host_band_edges_on_r²SCAN's_structure_with_the_mean_potentials_aligned": {"r²SCAN": {"valence_band_top_eV": 0.0, "conduction_band_bottom_eV": 2.14}, "HSE06": {"valence_band_top_eV": -0.37, "conduction_band_bottom_eV": 2.69}}, "host_static_permittivity_in_r²SCAN_principal_values": [16.8, 52.2, 52.2], "r²SCAN": {"moments_and_shares": "within VASP's atomic spheres", "nearest_atoms_of_the_replaced_atom_Å": {"O": [1.76, 1.97, 1.97, 1.97, 1.97]}, "by_charge": {"+1": {"nearest_atoms_Å": {"O": [1.91, 1.96, 1.96, 1.96, 1.96, 2.29]}, "guest_off_its_site_Å": 0.24, "largest_move_of_a_host_atom_Å": 0.2, "the_cell's_moment_μB": 0, "highest_filled_orbital": {"eV": -0.53, "percent_on_the_guest": 0}, "lowest_empty_orbital": {"eV": 2.16, "percent_on_the_guest": 0}}, "-1": {"nearest_atoms_Å": {"O": [2.06, 2.16, 2.17, 2.19, 2.19]}, "guest_off_its_site_Å": 0.11, "largest_move_of_a_host_atom_Å": 0.41, "the_cell's_moment_μB": 0, "highest_filled_orbital": {"eV": 1.12, "percent_on_the_guest": 26}, "lowest_empty_orbital": {"eV": 2.28, "percent_on_the_guest": 0}}}}, "HSE06": {"moments_and_shares": "Hirshfeld's and Voronoi's, in our DFT code", "nearest_atoms_of_the_replaced_atom_Å": {"O": [1.72, 1.98, 1.98, 1.98, 1.98]}, "by_charge": {"+1": {"nearest_atoms_Å": {"O": [1.91, 1.96, 1.97, 1.97, 1.97, 2.35]}, "guest_off_its_site_Å": 0.23, "largest_move_of_a_host_atom_Å": 0.19, "the_cell's_moment_μB": 0, "highest_filled_orbital": {"eV": -0.54, "percent_on_the_guest": 0}, "lowest_empty_orbital": {"eV": 3.18, "percent_on_the_guest": 0}}, "-1": {"nearest_atoms_Å": {"O": [2.02, 2.19, 2.2, 2.22, 2.23]}, "guest_off_its_site_Å": 0.12, "largest_move_of_a_host_atom_Å": 0.42, "the_cell's_moment_μB": 0, "highest_filled_orbital": {"eV": 0.96, "percent_on_the_guest": 27}, "lowest_empty_orbital": {"eV": 3.29, "percent_on_the_guest": 0}}}}, "DD-RSH-CAM": {"moments_and_shares": "Hirshfeld's and Voronoi's, in our DFT code", "nearest_atoms_of_the_replaced_atom_Å": {"O": [1.71, 1.98, 1.98, 1.98, 1.98]}, "by_charge": {"+1": {"nearest_atoms_Å": {"O": [1.89, 1.96, 1.96, 1.96, 1.96, 2.36]}, "guest_off_its_site_Å": 0.22, "largest_move_of_a_host_atom_Å": 0.2, "the_cell's_moment_μB": 0, "highest_filled_orbital": {"eV": -0.55, "percent_on_the_guest": 0}, "lowest_empty_orbital": {"eV": 3.91, "percent_on_the_guest": 0}}, "-1": {"nearest_atoms_Å": {"O": [1.96, 2.18, 2.19, 2.23, 2.25]}, "guest_off_its_site_Å": 0.12, "largest_move_of_a_host_atom_Å": 0.38, "the_cell's_moment_μB": 0, "highest_filled_orbital": {"eV": 0.99, "percent_on_the_guest": 30}, "lowest_empty_orbital": {"eV": 4.03, "percent_on_the_guest": 0}}}}}, "structure": {"host": {"relaxed_in": "r²SCAN", "relaxed_by": "our DFT code", "cell": {"a": 3.842, "c": 4.483}, "sites": [["Pb", "1a", 0, 0, 0], ["Ti", "1b", 0.5, 0.5, 0.4515], ["O", "1b", 0.5, 0.5, 0.8398], ["O", "2c", 0.5, 0, 0.3487]], "starting_structure": "a measured one from the Crystallography Open Database"}, "defect_in_r²SCAN": {"supercell_vectors_Å": [[7.685, -3.842, 4.483], [3.842, 7.685, -4.483], [-3.842, 7.685, 4.483]], "the_16_nearest_atoms_from_the_guest_by_charge_Å": {"+1": [["O", 0.0, 0.0, 1.91], ["O", 1.93, 0.0, -0.32], ["O", 0.01, 1.93, -0.31], ["O", -1.94, 0.0, -0.3], ["O", 0.0, -1.94, -0.31], ["O", 0.0, 0.0, -2.29], ["Pb", -2.01, -2.01, -1.86], ["Pb", 2.0, 2.02, -1.89], ["Pb", -2.03, 2.02, -1.87], ["Pb", 2.02, -2.02, -1.88], ["Pb", -1.89, 1.87, 2.66], ["Pb", 1.88, -1.89, 2.66], ["Pb", -1.9, -1.88, 2.65], ["Pb", 1.92, 1.91, 2.72], ["Ti", 3.86, 0.01, 0.2], ["Ti", 0.01, 3.87, 0.2]], "-1": [["O", 0.04, 0.03, 2.06], ["O", 2.07, 0.01, -0.63], ["O", 0.01, 2.07, -0.64], ["O", 0.0, -2.08, -0.68], ["O", -2.08, -0.01, -0.68], ["O", 0.02, 0.02, -2.86], ["Pb", 1.94, -1.94, -2.16], ["Pb", 1.94, 1.95, -2.16], ["Pb", -1.95, 1.94, -2.16], ["Pb", -1.95, -1.95, -2.19], ["Pb", -1.91, 1.91, 2.36], ["Pb", 1.91, -1.91, 2.37], ["Pb", -1.92, -1.92, 2.36], ["Pb", 1.92, 1.91, 2.4], ["Ti", -3.88, 0.0, -0.12], ["Ti", 0.01, 3.89, -0.09]]}}}, "notes": {"on all the methods": ["Charges from +1 to −1 were calculated, in a supercell of 60 atoms whose images lie 9.7 Å apart. There, at one mean-value k-point, away from Γ, VASP relaxed 42 defect structures with PBEsol, and then, with r²SCAN, the best at each charge that the defect held. A relaxation stops, often at its first step in the second functional, once it is predicted to gain under 4 meV more in the first or 8 meV in the second (16 after its first step), and that gain is counted. One that runs out of steps may have up to 50 meV left. The size correction (after Kumagai and Oba) uses a static permittivity of 17 to 52 by axis. Of the structures in PBEsol, 28 began from random distortions, at charges of +1, 0 and −1, and six of these came to no usable end. Where PBEsol left other forms near the best there, the lowest few were relaxed in r²SCAN too. Last, three in PBEsol began from the best structure of a nearby charge. That stage found no clearly lower state that is counted.", "Only the nearest neighbours are listed, so longer bonds may be left out.", "Every value leaves out spin–orbit coupling, which in r²SCAN narrows the host's gap by 0.02 eV (1%).", "The host was relaxed with its symmetry kept. On a coarser k-mesh that both codes took, VASP's gap with the supercell's PAW files differs from our DFT code's in HSE06 by −0.065 eV (−2.1%), and in DD-RSH-CAM by −0.062 eV (−1.7%). The conduction-band bottom is set by our DFT code's gap, so depths below it from VASP's cells would change by as much against VASP's own.", "DD-RSH-CAM's share of exact exchange comes from the electronic permittivity in r²SCAN, and wasn't made self-consistent. Fitted to the screening in the random-phase approximation on r²SCAN's bands, its inverse range is 1.40 Å⁻¹.", "The search can still miss a lower structure. In 91 settled defects of a random sample, twelve further random starting structures at each charge that they held lowered the least energy at some Fermi level by over 0.1 eV in 11, in r²SCAN's first supercell. The median of those falls was 0.4 eV (17% of the gap), and the largest 1.9 eV. Counting unstable charges too, 27 of 424 states fell by over 0.1 eV. This record's values include no such further random structures.", "To scale any error here, 0.1 eV is 3.3% of this crystal's gap in HSE06. The tests and other runs of ours that the methods' notes cite mostly used earlier builds of the programs."], "on r²SCAN": ["Aligned by the mean electrostatic potential, HSE06's valence-band top lies 0.37 eV below r²SCAN's, and its conduction-band bottom 0.55 eV above r²SCAN's, whose gap is 2.14 eV with the supercell's settings. Unless it is said below, a deep level stays put while those edges move, so its depth changes by that edge's shift.", "With r²SCAN, VASP also relaxed the states that are stable or nearly so in a larger supercell, of 115 atoms whose images lie 12.2 Å apart, and corrected them likewise. That changed their energies by +0.01 eV at +1, −0.03 eV at 0 and −0.03 eV at −1. The results include those changes, while the structures and the relaxation that follows a capture are the first cell's. Any other charge takes the change of the nearest one that was repeated. Counting from the valence-band top, the first cell alone gave (+1/−1) at 2.35 eV.", "The level (+1/−1) takes more than one electron at once (negative U), and there the charge 0 lies 0.25 eV higher.", "At a charge of +1, it has 6 O at 1.91 to 2.29 Å, where Ti had 5 O at 1.74 to 1.98 Å. At a charge of −1, it has 5 O at 2.06 to 2.19 Å, where Ti had 5 O at 1.74 to 1.98 Å.", "At a charge of −1 the defect can capture a hole from the valence-band top, which frees 2.08 eV. The atoms then move, by 2.7 amu^½ Å in mass-weighted distance, and give 0.95 eV to phonons, so the emission peaks at 1.13 eV. Of that relaxation, 0.26 eV is the correction for the cell's size, mostly for the ions' polarisation beyond it. The motion and its forces are only those within the cell. By the forces that set off that motion, the phonons' mean energy is 69 meV, and so the Huang–Rhys factor is 14. That makes the band 0.60 eV wide at half its height in the cold, and 0.65 eV at 300 K. The two states' parabolas cross 0.34 eV up, which is the classical barrier to capture without light. Any error in HSE06's gap passes into these energies. This capture is at the level (0/−1), 2.08 eV above the valence-band top and 0.97 eV below the conduction-band bottom. That isn't among the levels above, since the state at a charge of 0 misses being stable by 0.25 eV where it comes nearest. In that state, with one unpaired electron, it has 5 O at 1.94 to 2.06 Å, where Ti had 5 O at 1.74 to 1.98 Å. Stiff modes rule the phonons' mean energy, so the Huang–Rhys factor is a lower bound. In our tests of an earlier version of this method in GaN, emission peaks were 0.15 to 0.9 eV too low, or 4 to 26% of its gap.", "O₂ is taken as no richer than at 1000 K and 1 bar, and all else is at 0 K. With the Fermi level less than 0.93 eV above the valence-band top its energy is below zero, so it would form until it had pushed the Fermi level back.", "In such a compound of Pb and Ti, HSE06's gap may be too wide as well as too narrow, and the levels' depths err with it. The edges' error also passes into the formation energies of charged states, and of those with a shallow or localised carrier.", "The chemical potentials rest on energies at 0 K in r²SCAN, by our DFT code, of the elements, the host and any competing phases, each relaxed within its symmetry and searched for lower magnetic states in small cells. Those phases were picked from lists of known and predicted crystals by earlier calculations and learned potentials' estimates, so one may have been missed. Unmeasured cells that seem to be only the host with a little of the guest weren't counted.", "The potentials depend on a compound of which our lists have no measured structure. If it isn't really so stable, the defect would usually cost less."], "on HSE06": ["Our DFT code then relaxed the perfect cell and four of the defect's structures in HSE06, on the same lattice. The perfect cell's atoms moved by up to 0.04 Å, which gained 0.22 eV, and the defect's structures were given the same moves beforehand. The valence-band top and the gap of 3.12 eV are HSE06's by our DFT code for the crystal's own cell, whose atoms were relaxed likewise, but on a k-mesh and with its symmetry kept. That widened the gap by 0.06 eV.", "At each structure's end our DFT code searched for a lower electronic state, with the net spin free. The atoms were held in that search, so it can miss a state that is lower only once they have moved. For the states that count it found none more than 0.03 eV lower.", "With r²SCAN, VASP also relaxed the states that are stable or nearly so in a larger supercell, of 115 atoms whose images lie 12.2 Å apart, and corrected them likewise. That changed their energies by +0.01 eV at +1, −0.03 eV at 0 and −0.03 eV at −1. HSE06 wasn't run in that cell, and its energies at those charges are given the same changes. Any other charge takes the change of the nearest one that was repeated.", "As the Fermi level rises through the gap, the defect's charge goes from +1 to −1. (+1/−1) lies 2.37 eV above the valence-band top and 0.74 eV below the conduction-band bottom. It takes more than one electron at once (negative U), and there the charge 0 lies 0.32 eV higher.", "Counting from the valence-band top, the study from r²SCAN's energies, in HSE06's gap of 3.06 eV on r²SCAN's structure, has (+1/−1) at 2.33 eV.", "At a charge of +1, it has 5 O at 1.91 to 1.97 Å, where Ti had 5 O at 1.70 to 1.98 Å. At a charge of −1, it has 5 O at 2.02 to 2.23 Å, where Ti had 5 O at 1.70 to 1.98 Å.", "The defect's own relaxation in HSE06 gained 0.02 eV at +1, 0.01 eV at 0 and 0.05 eV at −1.", "The following capture's numbers are only for information, and aren't settled, since one of its two states isn't counted as stable. At a charge of −1 the defect can capture a hole from the valence-band top, which frees 2.05 eV. The atoms then move, by 2.7 amu^½ Å in mass-weighted distance, and give 1.16 eV to phonons, so the emission peaks at 0.90 eV. Of that relaxation, 0.27 eV is the correction for the cell's size, mostly for the ions' polarisation beyond it. The motion and its forces are only those within the cell. By the forces that set off that motion, the phonons' mean energy is 70 meV, and so the Huang–Rhys factor is 17. That makes the band 0.67 eV wide at half its height in the cold, and 0.72 eV at 300 K. The two states' parabolas cross 0.17 eV up, which is the classical barrier to capture without light. Any error in HSE06's gap passes into these energies. This capture is at the level (0/−1), 2.05 eV above the valence-band top and 1.06 eV below the conduction-band bottom. That isn't among the levels above, since the state at a charge of 0 misses being stable by 0.32 eV where it comes nearest. In that state, with one unpaired electron, it has 5 O at 1.92 to 2.07 Å, where Ti had 5 O at 1.70 to 1.98 Å.", "In such a compound of Pb and Ti, HSE06's gap may be too wide as well as too narrow, and the levels' depths err with it."], "on DD-RSH-CAM": ["Our DFT code then relaxed the perfect cell and four of the defect's structures in DD-RSH-CAM, on the same lattice. The perfect cell's atoms moved by up to 0.05 Å, which gained 0.43 eV, and the defect's structures were given the same moves beforehand. The valence-band top and the gap of 3.86 eV are DD-RSH-CAM's by our DFT code for the crystal's own cell, whose atoms were relaxed likewise, but on a k-mesh and with its symmetry kept. That widened the gap by 0.10 eV. DD-RSH-CAM's share of exact exchange falls from 100% at short range to 17% at long range, which is the inverse of the crystal's electronic permittivity, and is half way between at 0.3 Å. Where a band edge is made of d levels whose shell isn't full, DD-RSH-CAM's gap can be far too wide: by 1 to 3 eV in the monoxides from MnO to NiO (Liu et al., 2020, J. Phys.: Condens. Matter 32, 015502). In our tests it is 0.7 eV too wide in TiO₂, whose shell is empty, and in LiCoO₂, whose cobalt has no moment, it is 6.5 eV where HSE06 gives 4.2.", "At each structure's end our DFT code searched for a lower electronic state, with the net spin free. The atoms were held in that search, so it can miss a state that is lower only once they have moved. For the states that count it found none more than 0.03 eV lower.", "With r²SCAN, VASP also relaxed the states that are stable or nearly so in a larger supercell, of 115 atoms whose images lie 12.2 Å apart, and corrected them likewise. That changed their energies by +0.01 eV at +1, −0.03 eV at 0 and −0.03 eV at −1. DD-RSH-CAM wasn't run in that cell, and its energies at those charges are given the same changes. Any other charge takes the change of the nearest one that was repeated.", "As the Fermi level rises through the gap, the defect's charge goes from +1 to −1. (+1/−1) lies 2.63 eV above the valence-band top and 1.23 eV below the conduction-band bottom. It takes more than one electron at once (negative U), and there the charge 0 lies 0.33 eV higher.", "Counting from the valence-band top, the study from r²SCAN's energies, in HSE06's gap of 3.1 eV, has (+1/−1) at 2.33 eV. That puts (+1/−1) 0.72 eV below HSE06's conduction-band bottom.", "At a charge of +1, it has 5 O at 1.89 to 1.96 Å, where Ti had 5 O at 1.69 to 1.98 Å. At a charge of −1, it has 5 O at 1.96 to 2.25 Å, where Ti had 5 O at 1.69 to 1.98 Å.", "The defect's own relaxation in DD-RSH-CAM gained 0.02 eV at +1, 0.02 eV at 0 and 0.10 eV at −1.", "The following capture's numbers are only for information, and aren't settled, since one of its two states isn't counted as stable. At a charge of −1 the defect can capture a hole from the valence-band top, which frees 2.30 eV. The atoms then move, by 2.8 amu^½ Å in mass-weighted distance, and give 1.13 eV to phonons, so the emission peaks at 1.18 eV. Of that relaxation, 0.28 eV is the correction for the cell's size, mostly for the ions' polarisation beyond it. The motion and its forces are only those within the cell. By the forces that set off that motion, the phonons' mean energy is 71 meV, and so the Huang–Rhys factor is 16. That makes the band 0.66 eV wide at half its height in the cold, and 0.71 eV at 300 K. The two states' parabolas cross 0.31 eV up, which is the classical barrier to capture without light. Any error in DD-RSH-CAM's gap passes into these energies. This capture is at the level (0/−1), 2.30 eV above the valence-band top and 1.56 eV below the conduction-band bottom. That isn't among the levels above, since the state at a charge of 0 misses being stable by 0.33 eV where it comes nearest. In that state, with one unpaired electron and 30% of the atoms' spin on one Sb, it has 5 O at 1.90 to 2.08 Å, where Ti had 5 O at 1.69 to 1.98 Å."]}, "run_times": ["HSE06 single point, with a search for lower states, in our DFT code, 2 runs (60 atoms): 328 to 396 s each on 8 vCPUs (AMD EPYC).", "HSE06 relaxation, with a search for lower states, in our DFT code, 5 runs (60 atoms): 192 to 770 s each on 8 vCPUs (AMD EPYC, Intel Xeon).", "HSE06 band edges of the host in our DFT code (5 atoms): 8 s on 16 vCPUs (AMD EPYC).", "HSE06 relaxation of the host's own cell in our DFT code (5 atoms): 46 s on 8 vCPUs (Intel Xeon).", "HSE06 band edges of the host in our DFT code (5 atoms): 23 s on 8 vCPUs (Intel Xeon).", "DD-RSH-CAM single point, with a search for lower states, in our DFT code, 2 runs (60 atoms): 433 to 457 s each on 8 vCPUs (AMD EPYC).", "DD-RSH-CAM relaxation, with a search for lower states, in our DFT code, 5 runs (60 atoms): 430 to 1,025 s each on 8 vCPUs (AMD EPYC).", "DD-RSH-CAM band edges of the host in our DFT code (5 atoms): 13 s on 16 vCPUs (AMD EPYC).", "DD-RSH-CAM relaxation of the host's own cell in our DFT code (5 atoms): 74 s on 8 vCPUs (Intel Xeon).", "DD-RSH-CAM band edges of the host in our DFT code (5 atoms): 29 s on 8 vCPUs (AMD EPYC).", "HSE06 single point of a reference in our DFT code, 2 runs (2 atoms): 36 to 37 s each on 8 vCPUs (AMD EPYC).", "r²SCAN single point, with a search for lower states, in our DFT code, 3 runs (60 atoms): 42 to 57 s each on 8 vCPUs (AMD EPYC, Intel Xeon).", "r²SCAN single point of a reference in our DFT code, 2 runs (2 atoms): 5 to 6 s each on 8 vCPUs (AMD EPYC)."]}